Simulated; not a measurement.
{"formula": "La6Pt13Al4", "space_group": "Im-3m", "property": "electric field gradients and quadrupole couplings", "method": {"name": "r²SCAN", "program": "dft", "known_error": "These runs use's own PAW data, which differ from the ground state's."}, "notes": ["The gradients are for atoms at rest. Vzz is the tensor's principal value of largest size. A coupling is the size of eQVzz/h, for the isotope's tabulated quadrupole moment Q (Stone, IAEA, INDC(NDS)-0833, 2021). A site's number counts its element's sites in the structure's order.", "Spin–orbit coupling is left out, which can move the gradients at and beside Pt. In our tests it moved some heavy elements' by next to nothing, and Bi's in Bi₂Se₃ by over half."], "caution": "Some of these results are doubtful; see the notes after them.", "values": {"sites": {"La": {"Vzz_1e21_V_per_m2": 14.6, "asymmetry": 0.0, "isotope": "139La", "quadrupole_coupling_size_MHz": 72.7, "highest_NQR_line_MHz": 15.6}, "Pt1": {"Vzz_1e21_V_per_m2": 0.0}, "Pt2": {"Vzz_1e21_V_per_m2": 35.8, "asymmetry": 0.07, "Vzz_axis": "along ⟨110⟩"}, "Al": {"Vzz_1e21_V_per_m2": 4.27, "asymmetry": 0.0, "isotope": "27Al", "quadrupole_coupling_size_MHz": 15.1, "highest_NQR_line_MHz": 4.54}}}, "structure": {"cell": {"a": 9.737}, "sites": [["La", "12e", 0.3016, 0, 0], ["Pt", "2a", 0, 0, 0], ["Pt", "24h", 0, 0.3179, 0.3179], ["Al", "8c", 0.25, 0.25, 0.25]], "relaxed_in": "r²SCAN", "starting_structure": "a guess, made by putting other elements into another crystal's structure, and relaxing or resizing it with learned potentials"}, "ground_state": {"method": "r²SCAN", "program": "dft", "energy_above_hull_meV_per_atom": 1, "magnetic_order": "none"}, "notes_on_the_results": {"notes": ["By Löwdin's projections in the DFT code, Pt2's d orbitals hold 9.01 electrons, and dxy + dx²−y² − (dxz + dyz)/2 − dz² is −0.11, with z along the axis of Vzz. These counts move charge from anions to cations, so they compare only between sites with like neighbours, and to about 0.03 electron. A positive imbalance makes Vzz more positive, but uneven p orbitals, which aren't counted, often outweigh it.", "The gradient at Pt2 is what is left of large parts that cancel.", "At La and Al, a coarser mesh of k-points may change the gradient by up to a quarter, or by 0.04 × 10²¹ V/m² where it is small.", "We haven't compared a gradient at Pt2 with measurement, so the known error doesn't cover it.", "The remaining notes are on the crystal's structure and ground state.", "Spin–orbit coupling takes the ground state's density of states at the Fermi level from 0.36 to 0.27 per eV per atom."]}, "run_times": {"this_property": ["r²SCAN single point with electric field gradients (23 atoms, 8×8×8 k-mesh): 2.9 min on 4 vCPUs (Intel Xeon).", "r²SCAN single point with electric field gradients on a coarser k-mesh as a check (23 atoms, 6×6×6 k-mesh): 21 s on 4 vCPUs (AMD EPYC).", "r²SCAN single point (23 atoms, 6×6×6 k-mesh): 77 s on 4 vCPUs (Intel Xeon).", "Together these used 18 vCPU-minutes."]}}